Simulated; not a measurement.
{"title": "Selective deposition: MoCl₅ [molybdenum pentachloride] on a layer of the inhibitor HBpin [pinacolborane] on amorphous Si₃N₄ with 4.3 NH₂ and 4.3 NH per nm²", "layer": {"each_molecule_binds_by": "HBpin + H* → BC₆H₁₂O₂* + H₂", "molecules_in_the_full_cell": 2, "molecules_per_nm2": 1.7, "note": "The layer is taken as given here, whether or not it would form and last at a process's temperature."}, "notation": "A star marks what is bound to the surface, and an inhibitor's group is written as its formula in square brackets.", "series": [{"series": "Selective deposition: MoCl₅ [molybdenum pentachloride] on a layer of HBpin [pinacolborane] on each surface", "what_changes": "the surface"}, {"series": "Selective deposition: each precursor on a layer of HBpin [pinacolborane] on amorphous Si₃N₄ with 4.3 NH₂ and 4.3 NH per nm²", "what_changes": "the precursor"}, {"series": "Selective deposition: MoCl₅ [molybdenum pentachloride] on a layer of each inhibitor on amorphous Si₃N₄ with 4.3 NH₂ and 4.3 NH per nm²", "what_changes": "the inhibitor"}], "method": {"slab": "The slab was cut from a glass that learned NEP potentials quenched from the melt, and that r²SCAN+rVV10 relaxed to zero stress. Its lower part is held, and the cut bonds there are capped with H. The learned PET-MAD-S 1.6 annealed both the glass and the slab's top, and r²SCAN+rVV10 then chose among several forms. Learned potentials proposed the layer's packing. For this record DFT relaxed all but the 39 held atoms of the slab's 145 (B₂Si₃₁C₁₂H₅₀N₄₆O₄), in a periodic cell of 10.73 by 10.87 Å at 87° (1.16 nm²) that is 27.5 Å high. Those atoms and that height are the full layer's.", "dft": "Plane-wave PAW DFT, with a cutoff of 540 eV (around which the plane waves fade out), the Γ point alone, Gaussian smearing of 0.01 eV and a dipole correction. Each gas is one molecule in a box, at the same cutoff. Structures were converged on r²SCAN+rVV10's own forces, to 0.05 eV/Å, or at worst 0.1, unless a doubt says otherwise, by our optimiser, in which a learned potential only chooses the next point. Each energy is then a single point with a search for lower electronic states, magnetic ones included. The values in HSE06-D3(BJ), optB88-vdW and rev-vdW-DF2 are such single points on r²SCAN+rVV10's structures, and not those methods' own minima or saddles.", "search": "The structures were proposed by the potential PET-MAD (PET-MAD-S 1.6, learned from r²SCAN without spin), with D3(BJ) added. For binding, the whole precursor was dropped on the layer from up to 32 starts, and the lowest were briefly annealed with the layer. A reaction's own start counts as bound too, unless the potential's way in to it has a hump that would hinder it. A lower start behind such a hump is noted, or listed as a reaction if it binds by over 1.8 eV. Each search's energies count from the lowest, in DFT, of a few forms of the layer alone, among them any lower one that it had itself made. These reactions were searched, unless a note says otherwise: the sort that is fastest on the clean face and up to two others, at the roomiest places that the layer leaves, and the likeliest of a few sorts of attack on the inhibitor. For each, the precursor was lowered into the layer from up to 32 starts, held with its bonds half made, and annealed. The lowest structures were climbed to saddles, or scanned along those bonds. Where the top was low, the precursor was also drawn back out by stages, to look for a higher point on its way in. DFT then converged the best path's top and its products, but didn't follow the path between them. A saddle has a negative curvature in DFT along the reacting bonds, and may have soft unstable motions besides. Where none was reached, the top is a structure that springs held, without the springs' energy, which can lie above or below the true saddle. Where the way in has a top too, the values are for the one whose free energy at 500 K is estimated to be higher, and each rate takes whichever is higher by its own method and temperature. A second learned potential also annealed some of the best structures, and its structure is used where DFT found that clearly lower. A lower pose or path, or another reaction altogether, may exist.", "states": "All of these are r²SCAN+rVV10's, unless a key names another method. An atom's number is its place in the cell, and a bonded neighbour is any atom within about 1.3 times the sum of the covalent radii, which at a saddle can be a mere contact. Energies count from the surface before the step, with any arriving gas far away. Atoms' moments are Hirshfeld's. A slab's gap and edges are those of the whole thin slab at its k-points, surface states and underside included, so they aren't the material's own. The dipole is the whole cell's, and is positive where its positive end is on top. The room above a site is the mean distance to the inhibitors' nearest heavy atom from points 1.5, 3 and 4.5 Å above it, each counted up to 6 Å. Positions are those of the precursor and the atoms that hold it, with the vacuum along +z.", "rates": "Rates are by transition-state theory, from each named method's energies on r²SCAN+rVV10's structures, with a value for each temperature. The spread is the range of the methods' logarithms. rev-vdW-DF2 and optB88-vdW are close kin, so their agreement shows little. Gases are ideal, with their translation, rigid rotation, symmetry number and spin. Calculated vibrations are r²SCAN+rVV10's harmonic ones, of the whole molecule and of the surface's light atoms that it engages. A small imaginary one counts as real, and any under 50 cm⁻¹ is raised to that. Vibrations from the clean face are r²SCAN+rVV10's harmonic ones for the same sort of state without the inhibitor, so they leave out any entropy that crowding takes. Estimated vibrations come from a rule of ours, which turns a gas's rigid motions into soft vibrations and is fitted to calculated ones, so their prefactors are only typical ones. On 919 calculated states, most of them outside that fit, it misses the free energy's thermal part by 12% on average (about 13-fold in a rate at 280 °C), and by far more with bulky ligands, so it's shifted to match a like calculated state where there is one. Every site is taken to cover 0.2 nm², to match the calculated one, to ignore its neighbours and to trap each molecule that strikes it while it's empty. Desorption follows from that by detailed balance. “At once” marks a constant over kT/h, about 10¹³ s⁻¹, where this theory fails and no spread is given. A reaction's rate is how fast an unreacted site is converted for good, if that were its only reaction. A product can fall back until its by-product leaves, or until a further step uses it up, which is assumed to take a second. Only the time that a site spends unreacted is counted, so a rate can exceed that step's. The rate includes the wait for a molecule, so it can't exceed the collisions, and methods that all reach that limit may still differ on the barrier. Tunnelling, other conformers and a weakly bound molecule's free gliding are left out, so the spread isn't the whole error. These are single steps on an ideal face, and not rates of growth."}, "known_errors": ["This method's transition states missed our check against measurements: r²SCAN+rVV10 put 18 of 19, mostly of small molecules on silicon and metals, lower against the gas than experiments do, and was off by 0.38 eV on average (76% of their mean size, or 3.7 decades in a rate at 250 °C), and rev-vdW-DF2 by 0.30 eV (59%). A second check judged r²SCAN+rVV10's mean errors by pass marks that we fixed beforehand. Its measurements are mostly of small molecules, and its desorptions mostly of weakly bound ones, near 200 K. The 55 free-energy barriers to desorption from metals were 22% off, mostly too high, which passes, but is no better than guessing one value for all (rev-vdW-DF2 was 30% off, mostly too low, and misses). Without Au and Ag r²SCAN+rVV10's error is 32%, which would miss. The 31 on bare oxides and graphite were 18% off, which passes (rev-vdW-DF2 was 29% off, and misses). The 20 prefactors of desorption were 1.5 decades off, mostly too high, which only just passes, but is no better than guessing one value for all. The 16 free-energy barriers to a first reaction on metals were 26% off, mostly too low, which misses (rev-vdW-DF2 was 26% off, mostly too low, and misses). The 14 free-energy barriers to a layer's decomposition on metals were 51% off, mostly too high, which misses, and is no better than guessing one value for all (rev-vdW-DF2 was 50% off, and misses). The worst was four times too high, in a perfect layer that left its fragments no free site, and 3 more layers gave no value. The 10 chances that a precursor reacts at a collision were 4.2 decades off, too high in 8, which misses, and is no better than guessing one value for all (rev-vdW-DF2 was 4.0 decades off, too high in 8, and misses). About half of those references are our estimates from the dose that saturates a face, whereas the calculation is for its best site. The 12 chances that H₂ or CH₄ reacts at a collision with a metal were 1.6 decades off, too high in 12, which passes (rev-vdW-DF2 was 1.0 decades off, too high in 10, and passes). The 43 full layers' densities were 27% off, which misses. On metals the outcome was right for 42 of 43 molecules that react on heating, and 18 of 27 that leave whole, which misses. Another 5 of its slowest cases hadn't ended. No rate was checked for a precursor of Mo, Ru or Hf, on a native oxide, or for any precursor on a layer.", "The layer is one packing in a small periodic cell, on an ideal slab, and a missing molecule repeats in every cell. A real layer has a range of gaps, and boundaries and dirt, and can spread aside to make room. A co-reactant can also change it, as by hydrolysing a silane's remaining ligands. So these numbers don't say whether a real film grows. No barrier in a layer has been checked against a measurement.", "Forty cases on layers were searched again, from another seed and with twice the effort. In r²SCAN+rVV10, 76 bound states moved by 0.06 eV on average (5% of the binding), and three were lower by 0.2 to 0.9 eV. 126 reactions' tops moved by 0.15 eV (13% of their mean distance from the gas's level): 12 were lower by 0.2 to 1.3 eV, and 14 higher by 0.2 to 1.0. So the fastest rate at 250 °C moved over a hundredfold on 17 of 75 faces. Both searches share their potentials and their rules for sites, and can miss the same path.", "Outside the rates, energies are electronic ones, extrapolated to no smearing, with no zero-point, thermal or entropy terms and no spin–orbit coupling. They hold for this slab and coverage, and the slab's size wasn't varied for this case.", "These are calculated steps on ideal slabs, and no forecast of whether or where a film grows, even where the methods agree. A rule that we built on such steps called 22 of 50 published cases of selective deposition rightly (44%), where always saying “no selectivity” gets 25.", "The Si₃N₄ slab isn't in its lowest form. The values here count from the slab as it was prepared, unless they say otherwise."], "doubts": ["This is one patch of 1.2 nm² of one glass, whose sites differ from each other and from other patches'. Its top has tetrahedra that share an edge, which may be unusually reactive."], "on_the_full_layer": {"the_layer_alone": {"room_above_the_roomiest_site_Å": 4.1, "gap_eV": {"r²SCAN+rVV10": 3.69, "HSE06-D3(BJ)": 4.22}, "band_edges_from_the_vacuum_eV": {"r²SCAN+rVV10": {"highest_filled": -4.24, "lowest_empty": -0.55}, "HSE06-D3(BJ)": {"highest_filled": -4.87, "lowest_empty": -0.65}}, "dipole_e_Å": 0.66}, "binding": {"value": {"quantity": "adsorption energy of the whole precursor, which is negative where it binds", "eV": {"r²SCAN+rVV10": -0.92, "HSE06-D3(BJ)": -0.78, "optB88-vdW": -1.1, "rev-vdW-DF2": -0.77}, "agreement": "The slab's 4 methods with dispersion agree on the sign, and span 0.33 eV, or 36% of r²SCAN+rVV10's value."}, "held_by": "no bond or hydrogen bond, going by distances", "shortest_distances_Å": {"its Cl to an inhibitor's H": 2.52}, "height_of_its_Mo_above_the_undisturbed_layer's_highest_heavy_atom_Å": -0.5, "bader_charge_of_the_bound_molecule_e": -0.38, "notes": ["HSE06-D3(BJ)'s values are less sure, since the program warned of the bound precursor (gap may close, unstable filling)."]}, "reactions": [{"sort": "exchange of its Cl with the face's N–H", "equation": "N–H* + MoCl₅ → N–MoCl₄* + HCl"}, {"sort": "an attack across the B–N bond that anchors the inhibitor", "equation": "N–[C₆H₁₂BO₂]* + MoCl₅ → N–MoCl₄* + [C₆H₁₂BO₂]Cl"}], "not_searched": ["The clean face's reaction MoCl₅ → MoCl₅*, with new covalent bonds wasn't searched here."], "rates": {"celsius": [250, 400, 550], "gas_pressure_Pa": 10, "log10_collisions_with_a_site_per_second": [4.1, 4.1, 4.0], "the_whole_molecule": {"vibrations": "estimated", "entropy_of_adsorption_J_per_mol_K_at_400_C_and_1_bar": -166, "desorption": {"log10_prefactor_per_second_at_400_C": 16.5, "arrhenius_activation_energy_eV_at_400_C": {"r²SCAN+rVV10": 0.78, "rev-vdW-DF2": 0.63, "optB88-vdW": 0.95, "HSE06-D3(BJ)": 0.64}, "log10_rate_constant_per_second": {"r²SCAN+rVV10": [9.0, 10.7, 11.8], "rev-vdW-DF2": [10.5, 11.9, 12.7], "optB88-vdW": [7.3, 9.4, 10.7], "HSE06-D3(BJ)": [10.4, 11.8, 12.6], "spread": [3.2, 2.5, 2.0]}}, "log10_share_of_sites_taken_if_it_did_not_react": {"r²SCAN+rVV10": [-4.9, -6.6, -7.7], "rev-vdW-DF2": [-6.3, -7.8, -8.6], "optB88-vdW": [-3.2, -5.3, -6.6], "HSE06-D3(BJ)": [-6.2, -7.7, -8.6], "spread": [3.1, 2.5, 2.0]}}, "reactions": [{"equation": "N–H* + MoCl₅ → N–MoCl₄* + HCl"}, {"equation": "N–[C₆H₁₂BO₂]* + MoCl₅ → N–MoCl₄* + [C₆H₁₂BO₂]Cl, where the inhibitor's group is in square brackets", "vibrations": "estimated", "over_its_transition_state_from_the_bound_molecule": {"log10_prefactor_per_second_at_400_C": 11.6, "log10_rate_constant_per_second": {"r²SCAN+rVV10": [-8.4, -4.0, -1.1], "rev-vdW-DF2": [-8.6, -4.1, -1.2], "optB88-vdW": [-8.5, -4.0, -1.2], "HSE06-D3(BJ)": [-7.1, -2.9, -0.3], "spread": [1.5, 1.2, 0.9]}}, "log10_rate_per_site_per_second_if_it_were_the_only_reaction": {"r²SCAN+rVV10": [-13.3, -10.6, -8.8], "rev-vdW-DF2": [-14.9, -11.9, -9.9], "optB88-vdW": [-11.7, -9.3, -7.8], "HSE06-D3(BJ)": [-13.3, -10.6, -8.8], "spread": [3.2, 2.6, 2.1]}}]}}, "on_the_layer_with_one_molecule_missing": {"the_layer_alone": {"room_above_the_roomiest_site_Å": 5.7, "gap_eV": {"r²SCAN+rVV10": 3.78, "HSE06-D3(BJ)": 4.36}, "band_edges_from_the_vacuum_eV": {"r²SCAN+rVV10": {"highest_filled": -4.38, "lowest_empty": -0.59}, "HSE06-D3(BJ)": {"highest_filled": -5.0, "lowest_empty": -0.65}}, "dipole_e_Å": 0.58}, "binding": {"value": {"quantity": "adsorption energy of the whole precursor, which is negative where it binds", "eV": {"r²SCAN+rVV10": -1.63, "HSE06-D3(BJ)": -1.67, "optB88-vdW": -1.76, "rev-vdW-DF2": -1.46}, "agreement": "The slab's 4 methods with dispersion agree on the sign, and span 0.30 eV, or 18% of r²SCAN+rVV10's value."}, "held_by": "bonding of its Mo to the face's N and hydrogen bonding of its Cl to the face's H", "shortest_distances_Å": {"its Cl to the face's H": 2.38, "its Mo to the face's N": 2.34}, "height_of_its_Mo_above_the_undisturbed_layer's_highest_heavy_atom_Å": -2.1, "bader_charge_of_the_bound_molecule_e": -0.43}, "reactions": [{"sort": "exchange of its Cl with the face's N–H", "equation": "N–H* + MoCl₅ → N–MoCl₄* + HCl"}, {"sort": "an attack across the B–N bond that anchors the inhibitor", "equation": "N–[C₆H₁₂BO₂]* + MoCl₅ → N–MoCl₄* + [C₆H₁₂BO₂]Cl", "outcome": "DFT converged a saddle, which in the learned potential leads from the whole precursor to the products. On the way in between the inhibitors, the potential found no hump that lay above both its own top of the reaction and a level 1.1 eV under the gas.", "values": [{"quantity": "energy of the saddle, from the layer and the gas apart", "eV": {"r²SCAN+rVV10": 1.67, "HSE06-D3(BJ)": 1.61, "optB88-vdW": 1.46, "rev-vdW-DF2": 1.67}, "agreement": "The slab's 4 methods with dispersion agree on the sign, and span 0.21 eV, or 13% of r²SCAN+rVV10's value."}, {"quantity": "barrier, from the bound precursor to the saddle", "eV": {"r²SCAN+rVV10": 3.3, "HSE06-D3(BJ)": 3.28, "optB88-vdW": 3.21, "rev-vdW-DF2": 3.13}, "agreement": "The slab's 4 methods with dispersion span 0.17 eV, or 5% of r²SCAN+rVV10's value."}, {"quantity": "reaction energy with all the products on the surface, from the layer and the gas apart", "eV": {"r²SCAN+rVV10": -1.13, "HSE06-D3(BJ)": -1.43, "optB88-vdW": -1.28, "rev-vdW-DF2": -0.97}, "agreement": "The slab's 4 methods with dispersion agree on the sign, and span 0.46 eV, or 41% of r²SCAN+rVV10's value."}, {"quantity": "reaction energy with its last product in the gas, from the layer and the gas apart", "eV": {"r²SCAN+rVV10": -0.72, "HSE06-D3(BJ)": -1.03, "optB88-vdW": -0.59, "rev-vdW-DF2": -0.58}, "agreement": "The slab's 4 methods with dispersion agree on the sign, and span 0.45 eV, or 63% of r²SCAN+rVV10's value."}], "states": [{"state": "the reaction's top", "energy_eV": 1.67, "lengths_Å": {"B105–Cl127": 1.89, "Mo126–N72": 2.1, "B105–N72": 2.25, "Mo126–Cl127": 2.52}, "height_of_its_Mo_above_the_undisturbed_layer's_highest_heavy_atom_Å": -3.0, "bonded_neighbours_Å": {"N72": "Si69 1.86, Si59 1.86, Mo126 2.10", "B105": "O106 1.36, O113 1.38, Cl127 1.89", "Mo126": "N72 2.10, N96 2.29, Cl130 2.32, Cl131 2.38, Cl129 2.43, Cl127 2.52, Cl128 2.58", "Cl127": "B105 1.89, Mo126 2.52"}, "bader_charges_e": {"N72": -1.85, "B105": 2.26, "Mo126": 2.09, "Cl127": -0.63}, "moments_muB": {"cell": 1.0, "Mo126": 0.91}, "gap_eV": {"r²SCAN+rVV10": 0.32, "HSE06-D3(BJ)": 1.16}, "dipole_e_Å": -0.09}, {"state": "the products on the surface", "energy_eV": -1.13, "lengths_Å": {"B105–Cl127": 1.77, "Mo126–N72": 1.87, "B105–N72": 5.97, "Mo126–Cl127": 4.79}, "height_of_its_Mo_above_the_undisturbed_layer's_highest_heavy_atom_Å": -3.0, "bonded_neighbours_Å": {"N72": "Si69 1.83, Si59 1.83, Mo126 1.87", "B105": "O113 1.35, O106 1.36, Cl127 1.77", "Mo126": "N72 1.87, N96 2.58, Cl130 2.29, Cl128 2.34, Cl129 2.36, Cl131 2.41", "Cl127": "B105 1.77"}, "bader_charges_e": {"N72": -1.78, "B105": 2.32, "Mo126": 2.16, "Cl127": -0.74}, "moments_muB": {"cell": 1.0, "Mo126": 0.86}, "gap_eV": {"r²SCAN+rVV10": 0.78, "HSE06-D3(BJ)": 1.79}, "dipole_e_Å": -0.38}, {"state": "the surface without what leaves", "energy_eV": -0.72, "lengths_Å": {"Mo126–N72": 1.79}, "height_of_its_Mo_above_the_undisturbed_layer's_highest_heavy_atom_Å": -2.7, "bonded_neighbours_Å": {"N72": "Mo126 1.79, Si69 1.84, Si59 1.86", "Mo126": "N72 1.79, Cl130 2.30, Cl131 2.30, Cl129 2.33, Cl128 2.38"}, "bader_charges_e": {"N72": -1.71, "Mo126": 2.1}, "moments_muB": {"cell": 1.0, "Mo126": 0.83}, "gap_eV": {"r²SCAN+rVV10": 1.2, "HSE06-D3(BJ)": 2.17}, "dipole_e_Å": -0.6}]}], "not_searched": ["The clean face's reaction MoCl₅ → MoCl₅*, with new covalent bonds wasn't searched here."], "rates": {"celsius": [250, 400, 550], "gas_pressure_Pa": 10, "log10_collisions_with_a_site_per_second": [4.1, 4.1, 4.0], "the_whole_molecule": {"vibrations": "estimated", "entropy_of_adsorption_J_per_mol_K_at_400_C_and_1_bar": -227, "desorption": {"log10_prefactor_per_second_at_400_C": 19.7, "arrhenius_activation_energy_eV_at_400_C": {"r²SCAN+rVV10": 1.56, "rev-vdW-DF2": 1.4, "optB88-vdW": 1.69, "HSE06-D3(BJ)": 1.6}, "log10_rate_constant_per_second": {"r²SCAN+rVV10": [4.6, 8.0, 10.1], "rev-vdW-DF2": [6.3, 9.3, 11.2], "optB88-vdW": [3.4, 7.1, 9.4], "HSE06-D3(BJ)": [4.3, 7.7, 9.9], "spread": [2.9, 2.2, 1.8]}}, "log10_share_of_sites_taken_if_it_did_not_react": {"r²SCAN+rVV10": [-0.6, -3.9, -6.1], "rev-vdW-DF2": [-2.1, -5.2, -7.1], "optB88-vdW": [-0.1, -3.0, -5.3], "HSE06-D3(BJ)": [-0.4, -3.6, -5.9], "spread": [2.0, 2.2, 1.8]}}, "reactions": [{"equation": "N–H* + MoCl₅ → N–MoCl₄* + HCl"}, {"equation": "N–[C₆H₁₂BO₂]* + MoCl₅ → N–MoCl₄* + [C₆H₁₂BO₂]Cl, where the inhibitor's group is in square brackets", "vibrations": "estimated", "over_its_transition_state_from_the_bound_molecule": {"log10_prefactor_per_second_at_400_C": 13.2, "log10_rate_constant_per_second": {"r²SCAN+rVV10": [-19.2, -12.0, -7.4], "rev-vdW-DF2": [-17.5, -10.7, -6.3], "optB88-vdW": [-18.3, -11.3, -6.8], "HSE06-D3(BJ)": [-19.0, -11.8, -7.2], "spread": [1.7, 1.3, 1.1]}}, "log10_rate_per_site_per_second_if_it_were_the_only_reaction": {"r²SCAN+rVV10": [-19.8, -15.9, -13.5], "rev-vdW-DF2": [-19.6, -15.8, -13.4], "optB88-vdW": [-18.4, -14.3, -12.1], "HSE06-D3(BJ)": [-19.4, -15.5, -13.1], "spread": [1.4, 1.6, 1.4]}}]}}, "run_times": ["annealing of the layer with the learned potential PET-MAD and D3(BJ), 2 runs (125 to 145 atoms): 356 to 860 s each on 16 vCPUs (AMD EPYC, Intel Xeon).", "search for the precursor's poses on the layer with the learned potential PET-MAD and D3(BJ), 2 runs (131 to 151 atoms): 662 to 792 s each on 16 vCPUs (Intel Xeon).", "search for the precursor's reaction in the layer with the learned potential PET-MAD and D3(BJ), 4 runs (131 to 151 atoms): 2,359 to 4,081 s each on 16 vCPUs (AMD EPYC, Intel Xeon).", "r²SCAN+rVV10 relaxation of a molecule in the DFT code, with the learned potential PET-MAD choosing the steps, 4 runs (2 to 22 atoms): 15 to 104 s each on 8 vCPUs (AMD EPYC).", "r²SCAN+rVV10 single point of a molecule in the DFT code, with a search for lower electronic states, 4 runs (2 to 22 atoms): 16 to 127 s each on 8 vCPUs (AMD EPYC, Intel Xeon).", "r²SCAN+rVV10 relaxation, with the learned potential PET-MAD choosing the steps, 20 runs (109 to 151 atoms): 22 to 891 s each on 16 vCPUs (AMD EPYC, Intel Xeon).", "anneals by molecular dynamics, and relaxations with a learned potential, and not DFT, 6 runs (131 to 151 atoms): 133 to 234 s each on one shared H100.", "r²SCAN+rVV10 single point, with a search for lower electronic states, 16 runs (109 to 151 atoms): 44 to 729 s each on 16 vCPUs (AMD EPYC, Intel Xeon).", "r²SCAN+rVV10 search for a saddle in the DFT code, with the learned potential PET-MAD choosing the steps, 4 runs (131 to 151 atoms): 204 to 827 s each on 16 vCPUs (AMD EPYC, Intel Xeon).", "rev-vdW-DF2 single point, with a search for lower electronic states, 2 runs (125 to 145 atoms): 68 to 82 s each on 16 vCPUs (AMD EPYC, Intel Xeon).", "optB88-vdW single point, with a search for lower electronic states, 2 runs (125 to 145 atoms): 39 to 110 s each on 16 vCPUs (AMD EPYC).", "HSE06-D3(BJ) single point, with a search for lower electronic states, 2 runs (125 to 145 atoms): 135 to 153 s each on 16 vCPUs (AMD EPYC).", "rev-vdW-DF2 single point of a molecule in the DFT code, with a search for lower electronic states, 4 runs (2 to 22 atoms): 15 to 60 s each on 8 vCPUs (AMD EPYC).", "optB88-vdW single point of a molecule in the DFT code, with a search for lower electronic states, 4 runs (2 to 22 atoms): 11 to 58 s each on 8 vCPUs (AMD EPYC).", "HSE06-D3(BJ) single point of a molecule in the DFT code, with a search for lower electronic states (6 atoms): 16 s on one H200.", "HSE06-D3(BJ) single point of a molecule in the DFT code, with a search for lower electronic states (2 atoms): 14 s on 8 vCPUs (AMD EPYC).", "HSE06-D3(BJ) single point of a molecule in the DFT code, with a search for lower electronic states, 2 runs (22 atoms): 35 to 148 s each on 16 vCPUs (AMD EPYC, Intel Xeon).", "rev-vdW-DF2 single points on 7 structures in the DFT code, with a search for lower electronic states, 2 runs (131 to 151 atoms): 555 to 3,942 s each on 16 vCPUs (AMD EPYC, Intel Xeon).", "optB88-vdW single points on 7 structures in the DFT code, with a search for lower electronic states, 2 runs (131 to 151 atoms): 953 to 1,467 s each on 16 vCPUs (Intel Xeon).", "HSE06-D3(BJ) single points on 7 structures in the DFT code, with a search for lower electronic states, 2 runs (131 to 151 atoms): 3,934 to 5,819 s each on 16 vCPUs (Intel Xeon).", "r²SCAN+rVV10 force constants by finite differences in the DFT code, 4 runs (125 to 151 atoms): 248 to 1,690 s each on 16 vCPUs (AMD EPYC, Intel Xeon).", "r²SCAN+rVV10 force constants by finite differences in the DFT code (6 atoms): 446 s on 8 vCPUs (AMD EPYC)."]}